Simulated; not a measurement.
{"formula": "V5Rh6Ga", "space_group": "Immm", "property": "plasma frequency and Fermi velocity", "method": {"name": "r²SCAN", "program": "The DFT code and BoltzTraP2 26.3.1", "known_error": "In our tests on 28 metals, its plasma frequencies missed the measured ones by 13% in the median and were mostly too high, most of all in the magnets Fe and FeSn, at 1.7 and 2.6 times the measured."}, "notes": ["BoltzTraP2 interpolated the bands from 4302 irreducible k-points. The sums over the Fermi surface are at 300 K, without spin–orbit coupling. The plasma frequency is Drude's, unscreened. All electrons are taken to have one mean free path λ, which isn't calculated. Correlations that make electrons heavier are left out.", "These are the figures of the magnetic order that is given, and can change much with that order.", "The remaining notes are on the crystal's structure and ground state.", "r²SCAN can give a metal moments that are too large, or that the real one lacks, and can choose the wrong order."], "caution": "The crystal's structure or ground state is in some doubt; see the notes after the results.", "values": {"plasma_frequency_eV": 2.45, "rms_fermi_velocity_1e5_m_per_s": 2.78, "resistivity_times_mean_free_path_1e-16_ohm_m2": 24.4, "lowest_plasma_frequency_eV": 1.49, "highest_plasma_frequency_eV": 2.95, "resistivity_times_mean_free_path_along_best_axis_1e-16_ohm_m2": 16.1, "resistivity_times_mean_free_path_along_worst_axis_1e-16_ohm_m2": 72.1}, "structure": {"cell": {"a": 3.993, "b": 6.957, "c": 11.701}, "sites": [["V", "2a", 0, 0, 0], ["V", "4i", 0, 0, 0.3124], ["V", "4j", 0.5, 0, 0.146], ["Rh", "4h", 0, 0.2247, 0.5], ["Rh", "8l", 0, 0.2669, 0.1692], ["Ga", "2d", 0.5, 0, 0.5]], "relaxed_in": "r²SCAN", "starting_structure": "a calculated one from the Alexandria database"}, "ground_state": {"method": "r²SCAN", "program": "dft", "energy_above_hull_meV_per_atom": 0, "magnetic_order": "antiferromagnetic", "kind_of_order_is_decided_in_this_method": false}, "notes_on_the_results": {"notes": ["The plasma frequency is 2.95 eV along a, 2.65 along b and 1.49 along c, with a root mean square of 2.45. On their own k-mesh, these sums have 0.40 states per eV and atom at the Fermi level.", "The resistivity times λ is 16.1 × 10⁻¹⁶ Ω m² along a, 21.3 along b and 72.1 along c, with a harmonic mean of 24.4.", "The remaining notes are on the crystal's structure and ground state.", "The magnetic order is undecided, since the lowest states are too close to rank with confidence."]}, "run_times": {"this_property": ["r²SCAN single point with band energies, 32 runs (24 atoms, 320 k-points, spin-polarised): from 65 s (bands at 74 k-points) to 5.5 min (bands at 277 k-points) on 16 vCPUs, summing to 68 min.", "BoltzTraP2, band interpolation and Boltzmann transport, 4 runs (24 atoms, 26 bands): from 5 s (74 irreducible k-points) to 17 s (1,385 irreducible k-points) on 4 vCPUs (AMD EPYC), summing to 36 s.", "BoltzTraP2, band interpolation and Boltzmann transport (24 atoms, 26 bands, 4,302 irreducible k-points): 73 s on 32 vCPUs (AMD EPYC).", "Together these used 19 vCPU-hours."]}}